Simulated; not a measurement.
{"formula": "La2Au6Sn", "space_group": "P-3m1", "property": "relaxed structure and formation energy", "method": {"name": "r²SCAN", "program": "dft", "known_error": "On alloys and other crystals with few anions or none in our tests, it missed measured formation enthalpies by 0.05 eV per atom and volumes by 1.5% on average. Its competing phases and elements may have used any of our builds. Put on one zero, their energies agreed within 0.13 meV per atom in nine of ten, but about one magnetic run in fifty ended in another state."}, "notes": ["A learned potential took the relaxation's first steps, and DFT finished it. No distortion of lower symmetry was looked for, except any that an order of spins or orbitals brings, so the crystal may be unstable against one.", "The values with spin–orbit coupling rest on a further run, with no atom moved. All the others leave it out.", "The hull is built from a list of measured and predicted phases of these elements, in the same method. Most of those were relaxed by a learned potential and then loosely by DFT, which in a few left the potential's cell as it was.", "In our tests the cohesive energies of 22 transition metals missed by 0.4 eV per atom on average, and a compound carries its elements' errors in proportion.", "The states at the Fermi level are averaged over about 0.1 eV.", "The formation energy is relative to double hcp La, fcc Au and grey Sn.", "Our list of phases has no other structure of this formula, so none was compared.", "r²SCAN puts grey tin, the reference for Sn, about 0.1 eV per atom too far below white tin, the metal (against the real difference in Mehl et al., arXiv:2010.07168). So a metal's formation energy can be about 0.1 eV too high for each Sn atom, as our fit to measured intermetallics also finds, with a wide scatter. That changes its energy above the hull only where elemental Sn is a competing phase."], "values": {"formation_energy_eV_per_atom": -0.691, "energy_above_hull_meV_per_atom": 33, "cohesive_energy_eV_per_atom": 4.21, "band_gap_eV": 0.0, "states_at_fermi_level_per_eV_per_atom": 0.41, "unenhanced_sommerfeld_coefficient_mJ_per_K2_per_mol_of_atoms": 0.97, "density_g_per_cm3": 12.85, "volume_Å3_per_atom": 22.66, "magnetic_order": "none", "formation_energy_with_spin_orbit_eV_per_atom": -0.695, "band_gap_with_spin_orbit_eV": 0.0, "states_at_fermi_level_with_spin_orbit_per_eV_per_atom": 0.43, "dimensions_of_bonding": 3, "is_polar": false, "nearest_neighbours_Å": {"Au–Sn": 2.79, "La–Au": 3.23}, "neighbours": {"La": "12 Au (3 at 3.23, 3 at 3.28 and 6 at 3.36 Å)", "Au": "1 Sn at 2.79 Å, 4 Au (2 at 2.84 and 2 at 2.86 Å) and 4 La (1 at 3.23, 1 at 3.28 and 2 at 3.36 Å)", "Sn": "6 Au at 2.79 Å [octahedron, angles 81 to 99°]"}, "shortest_distances_of_other_pairs_Å": {"La–Sn": 3.86}, "lowest_mixture_of_other_formulas": [{"formula": "La14Au51", "space_group": "P-6", "share_of_atoms": 0.708, "formation_energy_eV_per_atom": -0.712, "structure_is_from": "the Materials Project"}, {"formula": "LaAu2Sn2", "space_group": "P2_1/m", "share_of_atoms": 0.207, "formation_energy_eV_per_atom": -0.669, "structure_is_from": "our own calculations"}, {"formula": "LaAuSn", "space_group": "P6_3mc", "share_of_atoms": 0.085, "formation_energy_eV_per_atom": -0.956, "structure_is_from": "the Materials Project"}], "energy_above_that_mixture_meV_per_atom": 33}, "structure": {"cell": {"a": 6.473, "c": 5.62}, "sites": [["La", "2d", "1/3", "2/3", 0.1686], ["Au", "6i", 0.187, 0.813, 0.6737], ["Sn", "1a", 0, 0, 0]], "relaxed_in": "r²SCAN", "before_relaxation": {"source": "a calculated one from the Alexandria database", "space_group": "P-3m1", "cell": {"a": 6.571, "c": 5.577}, "sites": [["La", "2d", "1/3", "2/3", 0.172], ["Au", "6i", 0.1876, 0.8124, 0.6765], ["Sn", "1a", 0, 0, 0]]}}, "notes_on_the_results": {"notes": ["The relaxed crystal is itself among the listed phases, one from Alexandria.", "No lower state came from starting with parallel or opposed spins."]}, "run_times": {"relaxation_and_ground_state": ["The learned potential PET-MAD, first guess at the structure, which DFT may not use (9 atoms): 15 s on 4 vCPUs (Intel Xeon).", "r²SCAN single point, 10 runs: from 9 s (9 atoms, 180 k-points, light settings) to 40 s (18 atoms, 144 k-points, spin-polarised, light settings) on 4 vCPUs, summing to 3.3 min.", "r²SCAN single point, 2 runs (18 atoms, spin-polarised, light settings): 19 s (144 k-points) and 25 s (90 k-points) on 16 vCPUs (AMD EPYC).", "r²SCAN relaxation (9 atoms, 180 k-points, 6 steps): 23 s on 4 vCPUs (Intel Xeon 6975P-C).", "r²SCAN single point with band energies (9 atoms, 252 k-points, bands at 148 k-points): 16 s on 4 vCPUs (AMD EPYC 9R45).", "r²SCAN single point with density of states (9 atoms, 5×5×5 k-mesh, 10×10×10 k-mesh for the density of states): 31 s on 4 vCPUs (Intel Xeon Platinum 8488C).", "r²SCAN+SOC single point with density of states (9 atoms, 5×5×5 k-mesh, 10×10×10 k-mesh for the density of states): 49 s on 4 vCPUs (AMD EPYC 9R45).", "Together these used 34 vCPU-minutes."]}}